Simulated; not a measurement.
{"formula": "RhBiP", "space_group": "P2_1/c", "property": "orbital make-up of the electronic states", "method": {"name": "r²SCAN, with Löwdin's projections of the states", "program": "our DFT code", "known_error": "In our tests on 61 crystals, our DFT code and VASP agreed within 0.05 eV on a centre and 1 point on a share nine times in ten, but another choice of orbitals often changes a share by 10 to 60% of itself, and typically moves a centre by 0.1 eV, or by 0.3 for an early metal's d and 0.7 for a metal's p."}, "notes": ["Our DFT code projects the states on free atoms' orbitals, made orthogonal by Löwdin's method, and our own script averages over energy, so counts and shares are approximate.", "A shell's centre is the mean energy of the middle 80% of its filled states, over all its element's atoms, and its marks are the means around their 10% and 90% points. Its count includes its share of the bonds, so a formally empty shell has one too.", "Energies are from the Fermi level, and states are counted down to −12 eV, or −17 for Bi 6s, Bi 6p and P 3p. A shell may have gaps between its marks, so its centre is a mean and needn't be a level. Weight in a distant band can pull a mark far out, and the centre too.", "Densities of states are of both spins, and are converged to about 5%, except beside narrow peaks and in dips. Those at the Fermi level are averaged over about 0.1 eV, so beside a steep edge they take in its tail.", "The rest of the states lies in shells that aren't named, such as most elements' outer s, or in no orbital, as between the atoms. Most metals' empty p shells aren't projected on, so their neighbours' counts and shares take in part of that weight.", "These states are calculated without spin–orbit coupling, which would split Bi 6p."], "caution": "The crystal's structure or ground state is in some doubt; see the notes after the results.", "structure": {"cell": {"a": 6.404, "b": 6.317, "c": 6.385, "beta": 113.6}, "sites": [["Rh", "4e", 0.1954, 0.0237, 0.2012], ["Bi", "4e", 0.3431, 0.6247, 0.145], ["P", "4e", 0.1441, 0.1407, 0.8348]], "relaxed_in": "r²SCAN", "starting_structure": "a calculated one from the Open Quantum Materials Database"}, "values": {"filled_shells": {"Rh 4d": {"electrons_per_atom": 8.3, "centre_eV": -3.37, "lower_mark_eV": -5.7, "upper_mark_eV": -1.6}, "Bi 6s": {"electrons_per_atom": 1.8, "centre_eV": -11.13, "lower_mark_eV": -12.9, "upper_mark_eV": -6.6}, "Bi 6p": {"electrons_per_atom": 3.0, "centre_eV": -3.25, "lower_mark_eV": -7.6, "upper_mark_eV": -0.8}, "P 3p": {"electrons_per_atom": 3.4, "centre_eV": -3.97, "lower_mark_eV": -6.5, "upper_mark_eV": -1.0}}, "states_at_the_fermi_level_per_eV_per_atom": 0.045, "mean_states_per_eV_per_atom_in_ranges_from_the_fermi_level": {"−1.5 to 0 eV": 0.45, "−0.3 to 0 eV": 0.078, "0 to 0.3 eV": 0.085, "0 to 1.5 eV": 0.37}, "shares_at_the_fermi_level_percent": {"P 3p": 30, "Rh 4d": 28, "Bi 6p": 27, "Bi 6s": 4, "the rest": 11}, "states_at_the_fermi_level_per_eV_per_atom_of_its_element": {"Rh 4d": 0.038, "Bi 6s": 0.006, "Bi 6p": 0.037, "P 3p": 0.04}}, "ground_state": {"method": "r²SCAN", "program": "our DFT code", "energy_above_hull_meV_per_atom": 60, "magnetic_order": "none"}, "notes_on_the_results": {"notes": ["Within 1.5 eV of the Fermi level the density of states, per eV and atom and averaged over about 0.1 eV, is highest (0.70) at the lower end of that range. Within 1.5 eV of the Fermi level it is lowest (0.034) at −0.05 eV.", "The remaining notes are on the crystal's structure and ground state.", "The ground state's bands, in r²SCAN, touch or overlap only slightly, and that functional can close a real gap."]}, "run_times": {"this_property": ["Our DFT code, r²SCAN single point with density of states (12 atoms, 6×6×6 k-mesh, 11×11×11 k-mesh for the density of states): 43 s on 16 vCPUs (AMD EPYC)."]}}